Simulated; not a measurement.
{"reaction": "[Cr(C₂H₄NO₂)(H₂O)₄]²⁺ ⇌ [Cr(C₂H₄NO₂)(OH)(H₂O)₃]⁺ + H⁺", "what": "Loss of a proton from Cr(III) with 1 × glycinate, at a net charge of +2", "ligand": {"name": "glycinate", "as_a_neutral_molecule": "C₂H₅NO₂", "SMILES_without_its_movable_protons,_and_with_its_donors_numbered": "[NH2:1]CC([O-:2])=[O:3]"}, "about": "An equilibrium in water at 25 °C and infinite dilution, of the sort that decides what wet etches, cleans and polishes dissolve and keep in solution. A complex here has one central atom, and is given in its lowest form found, with whatever number of bound waters that has. Ions and ligands are crossed to fill series, so many of these species would really precipitate, polymerise or react further, or form too slowly to be seen, and none of that is considered.", "series": ["Loss of a proton from M(III) with 1 × glycinate, at a net charge of +2", "Loss of a proton from Cr(III) with 1 × L, at a net charge of +2", "Loss of a proton from Cr(III) with n × glycinate, at a net charge of +3 − n", "Loss of a proton from Cr(III) with 1 × glycinate, at a net charge of q"], "method": {"solvent": "There are two models of the water, both inside a continuum. The fuller one gives each solute 12 explicit outer waters, beyond any that are bound to its centre. The other has no outer waters. The continuum has no hydrogen bonds, and hydrates small or highly charged ions too weakly, so without outer waters a reaction that neutralises charge is often too favourable by many powers of ten.", "structures": "The learned potential OrbMol-v2, with a cheap continuum and corrections from DFT, searched the number of bound waters, the donors, the protons' places, the shape and the conformation. The lowest forms were then relaxed in B3LYP-D4 by PySCF, in C-PCM water with SMD's radii, with def2-SVP on H to F, def2-TZVP on heavier atoms (less the main groups' f functions), and diffuse functions on N, chalcogens and halogens. They were ranked by their free energy in ωB97M-V, the main method, less 8 kJ/mol for each bound water, which is our estimate of its gain from outer waters. The lowest was given outer waters, as were any close second and any likely form with one or two more bound waters, which may last only among outer ones. The lowest of those was then taken, by that method and the potential's vibrations, or by DFT's own where those were in doubt. It's used in every method. The model with no outer waters uses the form from which that cluster was begun, which needn't be its own lowest. Except under its clusters, a species is described below as it is with no outer waters.", "outer_waters": "The learned potential searched about 250 arrangements of the outer waters on that form, and B3LYP-D4 relaxed the whole of the likeliest cluster in which the solute keeps its protons and ligands. Its vibrations are from one-sided differences of DFT's forces, less the potential's estimate of their anharmonic error. A solute X has the chemical potential of X(H₂O)₁₂, less that of (H₂O)₁₂ at a twelfth of the liquid's concentration. One minimum so stands for the liquid's many arrangements. Bound waters may come off as it relaxes, which leaves more than 12 outer ones, and those further ones are subtracted at water's own chemical potential. The solute's conformation isn't searched again among the waters, so it may keep an inner hydrogen bond that they would really open. A free ligand, or an ion with only water's ligands, usually has the mean of two or three independent searches. Any CCSD(T) value with outer waters is ωB97M-V's, plus what CCSD(T) changes in the reaction without them, in which each proton is for this counted as H₃O⁺ less H₂O. There is none if a species has another form among the waters.", "free_energies": "All methods share the terms for nuclear motion: a rigid rotor with B3LYP-D4's unscaled harmonic vibrations, from differences of its forces, with Grimme's free-rotor entropy for modes under about 100 cm⁻¹. Small imaginary wavenumbers, which waters' nearly free turns often give, count as real. The terms include the spin's multiplicity and the symmetry number, which for a complex and its clusters is that of its donors on the nearest ideal polyhedron, halved if it's chiral and its ligand isn't. A linear complex has the whole molecule's, if that is larger. Other forms, conformers and orbital degeneracy aren't counted. Solutes are at 1 mol/L, and water is the pure liquid.", "energies": "Final energies are single points by PySCF, in the def2-TZVPD basis with density fitting, in SMD's continuum of water at 25 °C, with SMD18's radii for Br and I and at least 2 Å for each metal. Elements past Kr have def2's scalar-relativistic core potentials, and there is no other relativity, no spin–orbit coupling and no counterpoise correction. The second continuum is C-PCM, with 1.2 times the van der Waals radii (1.32 Å for H, and at least 2.4 Å for metals) and no surface tensions. The values in a vacuum are on the same structures. There most ions with two or more negative charges don't bind their last electrons, which only the basis holds in. Open shells are unrestricted. Several fillings of the centre's open shell were tried where its levels lie close.", "water": "With outer waters, a water molecule's chemical potential is the step from (H₂O)₁₂ to (H₂O)₁₃, by the means of about 16 searches of each. Without them, it's that of one molecule in the continuum, at 55.34 mol/L.", "protons": "With outer waters, the proton's chemical potential is calculated, as the step from (H₂O)₁₂ to H⁺(H₂O)₁₂. Without them it isn't calculated: its hydration free energy is −1112.5 kJ/mol, which Tissandier and colleagues derived from measurements (as given by Kelly, Cramer and Truhlar, J. Phys. Chem. B 111, 408).", "properties": "Charges, spins and Wiberg's bond orders are of ωB97M-V's orbitals in SMD, in intrinsic atomic orbitals that are built on the free atoms' Hartree–Fock orbitals. The frontier levels are that calculation's too, where the lowest empty one is often a diffuse state, and the dipole is about the centre of mass.", "tests": "Of 464 species that were searched again with twice the starts, 13 came out over 14 kJ/mol lower with outer waters, which is 2.5 powers of ten in a constant, and 13 as much higher. The largest fall was 25 kJ/mol. Of 925 searches of outer waters on ions that had several, 1 ended over 25 kJ/mol above their middle one, or the lower of two. Such a stray is left out, but wouldn't be noticed in a complex with a ligand, which nearly always has only one. In 189 reactions with no outer waters, ωB97M-V/def2-QZVPPD was 2.9 kJ/mol from the main method on average (4.2% of their free energies' mean size). In 189 reactions with no outer waters, ωB97M-V by Psi4 was 0.9 kJ/mol from the main method on average (1.3% of their free energies' mean size).", "runs": "The runs below include those on rival forms, whose warnings needn't apply to the forms that are used."}, "results": [{"model": "with 12 outer waters", "equation": "[Cr(C₂H₄NO₂)(H₂O)₄]²⁺ ⇌ [Cr(C₂H₄NO₂)(OH)(H₂O)₃]⁺ + H⁺", "known_error": "Against 183 pKa values of complexes and oxoacids that were measured, or follow from measured constants, ωB97M-V's values with 12 outer waters were 1.6 powers of ten off on average (26% of their mean size), with a mean error of −0.3. The other methods' average misses were: PBE0-D3(BJ) 2.2, r²SCAN-D4 2.6, CCSD(T) 2.1 (on 81). Between like-charged cases that differ only in the ion or the ligand, the 1548 changes were off by 55% of their measured mean size, and 90% of the 1221 of a power of ten or more had the right sign. Within one oxidation state, the 563 changes were off by 80% of their measured mean size, and 85% of the 362 of a power of ten or more had the right sign. The check of ωB97M-V, whose marks were 2 powers of ten, 50% and 85%, was missed. For the 27 with this case's charges, the mean error was −0.4, with a standard deviation of 1.6. For the 7 with this ion, the mean error was −0.6, with a standard deviation of 1.5. Too few have this ligand to give an error for those.", "scatter": "Independent searches of one solute's outer waters scatter by about 6 kJ/mol, which here is a standard deviation of about 1.4 in the value.", "pKa": {"ωB97M-V": 3.2, "PBE0-D3(BJ)": 3.0, "r²SCAN-D4": 1.9}, "agreement": "The 3 methods agree in sign, and span 1.3, or 41% of ωB97M-V's value. They share the structures and the model of the water, whose errors aren't in that spread."}, {"model": "with no outer waters", "equation": "[Cr(C₂H₄NO₂)(H₂O)₄]²⁺ ⇌ [Cr(C₂H₄NO₂)(OH)(H₂O)₃]⁺ + H⁺", "known_error": "Against 184 pKa values of complexes and oxoacids that were measured, or follow from measured constants, ωB97M-V's values with no outer waters were 3.7 powers of ten off on average (61% of their mean size), with a mean error of −1.6. The other methods' average misses were: PBE0-D3(BJ) 3.7, r²SCAN-D4 3.6, LC-ωPBE-D3(BJ) 3.8, CCSD(T) 4.3 (on 98). Between like-charged cases that differ only in the ion or the ligand, the 1583 changes were off by 91% of their measured mean size, and 87% of the 1256 of a power of ten or more had the right sign. Within one oxidation state, the 564 changes were off by 118% of their measured mean size, and 85% of the 363 of a power of ten or more had the right sign. The check of ωB97M-V, whose marks were 2 powers of ten, 50% and 85%, was missed. For the 27 with this case's charges, the mean error was −3.1, with a standard deviation of 2.6. For the 7 with this ion, the mean error was −4.5, with a standard deviation of 3.0. Too few have this ligand to give an error for those.", "pKa": {"ωB97M-V": -0.7, "PBE0-D3(BJ)": 2.1, "r²SCAN-D4": 0.7, "LC-ωPBE-D3(BJ)": 2.3}, "agreement": "The 4 methods differ in sign, and span 3.0. They share the structures and the model of the water, whose errors aren't in that spread.", "in_another_continuum": {"ωB97M-V in C-PCM": -4.8}}], "free_energy's_parts_kJ_per_mol": {"ωB97M-V energy in a vacuum": 509.9, "ωB97M-V SMD solvation": 650.3, "the protons' cited hydration": -1112.5, "B3LYP-D4 nuclear motion, with spin and symmetry": -51.6, "total with no outer waters": -3.9, "ωB97M-V change to the model with outer waters": 22.2, "total with 12 outer waters": 18.3}, "species": [{"species": "[Cr(C₂H₄NO₂)(H₂O)₄]²⁺", "spin": "quartet", "spins_tried": ["quartet"], "ωB97M-V_⟨S²⟩": 3.769, "coordination_number": 6, "shape": "octahedral", "opposite_each_other": ["H₂O and H₂O", "H₂O and amine N of C₂H₄NO₂", "H₂O and carboxyl O of C₂H₄NO₂"], "bonds_to_the_centre": [{"donor": "carboxyl O of C₂H₄NO₂", "B3LYP-D4_lengths_Å": [1.916], "ωB97M-V_bond_orders": [0.51]}, {"donor": "amine N of C₂H₄NO₂", "B3LYP-D4_lengths_Å": [2.051], "ωB97M-V_bond_orders": [0.43]}, {"donor": "H₂O", "B3LYP-D4_lengths_Å": [2.011, 2.012, 2.036, 2.037], "ωB97M-V_bond_orders": [0.34, 0.34, 0.3, 0.3]}], "ωB97M-V_charges_e": {"Cr": 1.56, "C₂H₄NO₂": -0.36, "H₂O, on average": 0.2}, "ωB97M-V_spin_on_the_centre": 2.97, "most_positive_proton": {"on": "O", "ωB97M-V_charge_e": 0.452, "B3LYP-D4_bond_length_Å": 0.974}, "ωB97M-V_levels_eV": {"highest filled": -10.631, "lowest empty": -0.029}, "ωB97M-V_dipole_D": 21.55, "ωB97M-V_SMD_solvation_energy_kJ_per_mol": -1045.4, "B3LYP-D4_zero_point_energy_kJ_per_mol": 453.0, "symmetry_number": 1, "searched": {"relaxations by the learned potential": 528, "constitutions ranked by DFT": 64, "forms that DFT began to relax": 21}, "other_forms": [{"form": "[Cr(C₂H₅NO₂)(OH)(H₂O)₄]²⁺", "spin": "quartet", "shape": "octahedral", "donors": {"carboxyl O of C₂H₅NO₂": 1, "H₂O": 4, "OH": 1}, "the_ligands'_movable_protons_are_on": {"amine N": 1}, "free_energy_above_it_with_no_outer_waters_kJ_per_mol": {"ωB97M-V": 7.7, "PBE0-D3(BJ)": 8.0, "r²SCAN-D4": -2.5, "LC-ωPBE-D3(BJ)": 13.4}}], "B3LYP-D4_harmonic_wavenumbers_cm⁻¹": "58 74 88 107 122 134 157 164 174 188 190 193 196 233 318 357 390 410 416 432 449 466 481 489 491 532 588 669 702 719 722 738 756 925 946 1054 1131 1164 1308 1317 1364 1416 1576 1582 1584 1589 1612 1701 3091 3155 3465 3531 3711 3715 3717 3721 3787 3787 3792 3795", "B3LYP-D4_atoms_Å": "Cr 0.000 0.000 0.000; N -1.911 -0.742 -0.065; C -2.129 -1.661 1.077; C -1.083 -1.420 2.157; O -0.060 -0.695 1.785; O -1.189 -1.903 3.278; H -2.092 -1.218 -0.954; H -2.565 0.047 -0.018; H -2.013 -2.701 0.736; H -3.137 -1.550 1.497; O -0.067 0.677 -1.919; O 0.680 -1.767 -0.681; O 1.915 0.665 0.203; O -0.695 1.771 0.651; H -0.894 1.067 -2.251; H -0.593 1.960 1.601; H 2.598 0.261 -0.361; H 1.111 -1.779 -1.554; H 2.067 1.626 0.181; H 0.650 1.273 -2.200; H -0.423 2.572 0.170; H 1.244 -2.284 -0.078", "forms_compared_with_outer_waters": {"about": "Each is from its own search, and as DFT left it. Their free energies are by ωB97M-V and the learned potential's vibrations, and are unsure by about 10 kJ/mol. ", "forms": [{"form": "[Cr(C₂H₄NO₂)(H₂O)₄]²⁺", "spin": "quartet", "shape": "octahedral", "donors": {"amine N of C₂H₄NO₂": 1, "carboxyl O of C₂H₄NO₂": 1, "H₂O": 4}, "free_energy_kJ_per_mol": 0}, {"form": "[Cr(C₂H₅NO₂)(OH)(H₂O)₄]²⁺", "spin": "quartet", "shape": "octahedral", "donors": {"carboxyl O of C₂H₅NO₂": 1, "H₂O": 4, "OH": 1}, "the_ligands'_movable_protons_are_on": {"amine N": 1}, "free_energy_kJ_per_mol": 1}]}, "its_clusters_with_outer_waters": [{"hydrogen_bonds_given_to_the_outer_waters": 8, "hydrogen_bonds_taken_from_them": 1, "ωB97M-V_charge_on_them_e": 0.68, "B3LYP-D4_bonds_to_the_centre_Å": {"carboxyl O of C₂H₄NO₂": [1.964], "amine N of C₂H₄NO₂": [2.072], "H₂O": [1.993, 1.997, 2.005, 2.008]}, "ωB97M-V_chemical_potential_less_that_with_no_outer_waters_kJ_per_mol": -67.5}], "the_first_cluster's_B3LYP-D4_atoms_Å": "Cr 0.000 0.000 0.000; N -2.024 -0.425 -0.120; C -2.360 -1.495 0.844; C -1.319 -1.572 1.953; O -0.199 -0.952 1.706; O -1.529 -2.207 2.984; H -2.300 -0.695 -1.068; H -2.543 0.430 0.100; H -2.351 -2.465 0.327; H -3.359 -1.353 1.279; O 0.031 0.889 -1.788; O 0.366 -1.763 -0.888; O 1.954 0.293 0.259; O -0.421 1.728 0.926; H -0.835 1.228 -2.182; H 0.030 1.856 1.808; H 2.580 -0.113 -0.412; H 0.692 -1.657 -1.827; H 2.294 1.196 0.523; H 0.733 1.573 -1.933; H -0.241 2.562 0.409; H 1.081 -2.291 -0.429; O 3.492 -0.933 -1.491; H 4.274 -0.409 -1.790; H 2.891 -1.025 -2.264; O 1.404 -1.239 -3.281; H 1.293 -1.784 -4.100; H 0.935 -0.401 -3.425; O 1.177 -2.847 -5.467; H 0.264 -3.070 -5.708; H 1.559 -2.477 -6.280; O 1.565 -0.455 3.742; H 2.463 -0.688 3.458; H 0.976 -0.759 3.011; O -2.408 4.153 -1.606; H -2.457 4.905 -2.215; H -1.502 4.192 -1.215; O 1.941 2.773 -2.088; H 2.160 3.078 -2.982; H 2.786 2.518 -1.682; O -2.258 1.697 -2.734; H -2.378 2.624 -2.397; H -2.278 1.769 -3.701; O 2.818 2.639 1.159; H 2.469 3.356 0.607; H 2.233 2.624 1.952; O 2.507 -3.009 0.099; H 2.650 -2.836 1.043; H 3.086 -2.367 -0.367; O 0.083 3.968 -0.454; H 0.812 3.708 -1.063; H 0.423 4.705 0.076; O 0.999 2.112 3.154; H 1.248 1.211 3.496; H 0.671 2.620 3.911; O 5.679 0.574 -2.217; H 5.550 1.076 -3.038; H 5.862 1.251 -1.546"}, {"species": "[Cr(C₂H₄NO₂)(OH)(H₂O)₃]⁺", "spin": "quartet", "spins_tried": ["quartet"], "ωB97M-V_⟨S²⟩": 3.768, "coordination_number": 6, "shape": "octahedral", "opposite_each_other": ["H₂O and H₂O", "H₂O and amine N of C₂H₄NO₂", "OH and carboxyl O of C₂H₄NO₂"], "bonds_to_the_centre": [{"donor": "carboxyl O of C₂H₄NO₂", "B3LYP-D4_lengths_Å": [1.986], "ωB97M-V_bond_orders": [0.37]}, {"donor": "amine N of C₂H₄NO₂", "B3LYP-D4_lengths_Å": [2.061], "ωB97M-V_bond_orders": [0.41]}, {"donor": "OH", "B3LYP-D4_lengths_Å": [1.881], "ωB97M-V_bond_orders": [0.62]}, {"donor": "H₂O", "B3LYP-D4_lengths_Å": [2.037, 2.041, 2.066], "ωB97M-V_bond_orders": [0.32, 0.31, 0.28]}], "ωB97M-V_charges_e": {"Cr": 1.52, "C₂H₄NO₂": -0.47, "OH": -0.59, "H₂O, on average": 0.18}, "ωB97M-V_spin_on_the_centre": 2.92, "most_positive_proton": {"on": "O", "ωB97M-V_charge_e": 0.445, "B3LYP-D4_bond_length_Å": 0.972}, "ωB97M-V_levels_eV": {"highest filled": -9.904, "lowest empty": 0.445}, "ωB97M-V_dipole_D": 10.14, "ωB97M-V_SMD_solvation_energy_kJ_per_mol": -395.0, "B3LYP-D4_zero_point_energy_kJ_per_mol": 419.0, "symmetry_number": 1, "searched": {"relaxations by the learned potential": 176, "constitutions ranked by DFT": 20, "forms that DFT began to relax": 9}, "other_forms": [{"form": "[Cr(C₂H₅NO₂)(OH)₂(H₂O)₃]⁺", "spin": "quartet", "shape": "octahedral", "donors": {"carboxyl O of C₂H₅NO₂": 1, "OH": 2, "H₂O": 3}, "the_ligands'_movable_protons_are_on": {"amine N": 1}, "free_energy_above_it_with_no_outer_waters_kJ_per_mol": {"ωB97M-V": 29.6, "PBE0-D3(BJ)": 30.6, "r²SCAN-D4": 21.7, "LC-ωPBE-D3(BJ)": 36.3}}], "B3LYP-D4_harmonic_wavenumbers_cm⁻¹": "60 79 84 120 128 156 159 168 179 182 189 197 202 228 307 344 368 397 418 457 470 496 508 528 570 582 651 663 687 718 736 755 922 944 1058 1119 1165 1312 1339 1373 1421 1577 1578 1580 1583 1664 3085 3147 3476 3544 3725 3726 3731 3792 3800 3801 3805", "B3LYP-D4_atoms_Å": "Cr 0.000 0.000 0.000; N -1.167 -0.418 -1.646; C -2.412 0.382 -1.608; C -2.687 0.902 -0.199; O -1.696 0.818 0.632; O -3.783 1.392 0.084; H -0.650 -0.244 -2.512; H -1.385 -1.419 -1.637; H -2.299 1.261 -2.260; H -3.275 -0.195 -1.968; O 1.595 -0.759 -0.646; O -0.591 -1.763 0.831; O 0.497 1.773 -0.880; O 0.948 0.590 1.739; H 1.688 0.029 2.028; H 1.505 -1.640 -1.040; H 0.234 2.579 -0.403; H -1.250 -1.699 1.543; H 0.119 -2.340 1.162; H 1.439 1.877 -1.099; H 0.383 0.720 2.519", "its_clusters_with_outer_waters": [{"hydrogen_bonds_given_to_the_outer_waters": 8, "hydrogen_bonds_taken_from_them": 3, "ωB97M-V_charge_on_them_e": 0.33, "B3LYP-D4_bonds_to_the_centre_Å": {"carboxyl O of C₂H₄NO₂": [1.965], "amine N of C₂H₄NO₂": [2.068], "OH": [1.937], "H₂O": [2.01, 2.028, 2.037]}, "ωB97M-V_chemical_potential_less_that_with_no_outer_waters_kJ_per_mol": -52.4}], "the_first_cluster's_B3LYP-D4_atoms_Å": "Cr 0.000 0.000 0.000; N -0.977 -0.528 -1.745; C -2.300 0.128 -1.804; C -2.727 0.603 -0.423; O -1.798 0.642 0.464; O -3.896 0.949 -0.186; H -0.410 -0.258 -2.562; H -1.104 -1.551 -1.773; H -2.246 1.019 -2.449; H -3.068 -0.538 -2.222; O 1.741 -0.652 -0.544; O -0.474 -1.767 0.832; O 0.313 1.817 -0.844; O 0.713 0.728 1.764; H 1.332 0.193 2.325; H 1.722 -1.548 -0.912; H 0.150 2.583 -0.224; H -1.285 -1.737 1.405; H 0.235 -2.250 1.349; H 1.194 1.909 -1.288; H 0.037 1.161 2.344; O 2.592 -0.724 3.031; H 3.275 -0.557 2.330; H 2.987 -0.472 3.879; O -1.227 2.118 3.032; H -1.157 2.447 3.941; H -2.130 1.728 2.947; O 4.008 -0.303 0.779; H 4.598 -1.041 0.562; H 3.160 -0.476 0.265; O 4.891 1.910 -0.650; H 4.820 2.703 -0.097; H 4.643 1.161 -0.056; O -3.699 0.912 2.607; H -4.513 1.111 3.094; H -3.906 1.042 1.649; O -3.872 -2.648 -0.065; H -3.529 -2.328 0.802; H -4.492 -3.359 0.154; O 2.609 1.310 -2.136; H 2.415 0.482 -1.618; H 3.443 1.653 -1.742; O -0.409 3.726 0.877; H 0.289 4.315 1.202; H -0.717 3.232 1.672; O -2.756 -1.672 2.279; H -2.850 -2.206 3.081; H -3.107 -0.774 2.500; O -1.844 -3.374 -1.777; H -1.225 -3.935 -1.286; H -2.563 -3.169 -1.130; O 0.650 0.590 -4.019; H 1.433 0.896 -3.515; H 1.003 -0.036 -4.668; O 1.349 -3.030 2.278; H 1.968 -3.551 1.743; H 1.883 -2.278 2.634"}], "run_times": ["a search by a learned potential (OrbMol-v2, with a cheap continuum), with single points and forces by B3LYP-D4 in C-PCM water in PySCF, 4 runs (24 to 25 atoms): 868 to 1,341 s each on 8 vCPUs (AMD EPYC, Intel Xeon).", "relaxation of the likeliest forms by B3LYP-D4 in C-PCM water, in PySCF, 6 runs (24 to 25 atoms): 197 to 1,290 s each on 16 vCPUs (AMD EPYC, Intel Xeon).", "a search by a learned potential (OrbMol-v2, with a cheap continuum), with single points by B3LYP-D4 in C-PCM water in PySCF (3 atoms): 18 s on 8 vCPUs (AMD EPYC).", "relaxation of the likeliest forms by B3LYP-D4 in C-PCM water, in PySCF (3 atoms): 17 s on 4 vCPUs (AMD EPYC).", "vibrations by B3LYP-D4 in C-PCM water, in PySCF (3 atoms): 5 s on 4 vCPUs (AMD EPYC).", "def2-TZVPD single points in PySCF, in four functionals in SMD water, and in ωB97M-V also in C-PCM and a vacuum, 10 runs (3 to 25 atoms): 11 to 1,358 s each on 4 vCPUs (AMD EPYC).", "vibrations by B3LYP-D4 in C-PCM water, in PySCF, 4 runs (21 to 25 atoms): 518 to 940 s each on 16 vCPUs (AMD EPYC, Intel Xeon).", "a search of outer waters by a learned potential (OrbMol-v2, with a cheap continuum), 3 runs (57 to 61 atoms): 754 to 1,562 s each on 32 vCPUs (AMD EPYC, Intel Xeon).", "relaxation with outer waters by B3LYP-D4 in C-PCM water, in PySCF, 3 runs (57 to 61 atoms): 952 to 1,109 s each on 32 vCPUs (AMD EPYC, Intel Xeon).", "def2-TZVPD single points in PySCF, in three functionals in SMD water, 3 runs (57 to 61 atoms): 1,107 to 1,358 s each on 32 vCPUs (AMD EPYC).", "vibrations with outer waters by B3LYP-D4 in C-PCM water, in PySCF, 8 runs (57 to 58 atoms): 1,638 to 3,213 s each on 32 vCPUs (AMD EPYC, Intel Xeon)."]}